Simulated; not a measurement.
{"formula": "Ba3ZnMo2O9", "space_group": "C2", "property": "band gap", "method": {"name": "HSE06, without phonons or spin–orbit coupling", "program": "dft", "known_error": "In our one test on a magnet of a 4d or 5d metal HSE06's gap was about 2 eV wider than the measured one, and in 44 magnetic insulators of 3d metals it missed by 0.7 eV on average."}, "notes": ["Whether the gap is direct is judged in the zone of the magnetic cell, which is twice as large as the crystal's primitive cell and folds its bands.", "An atomic sphere holds only a third to three quarters of a 4d or 5d ion's spin.", "The remaining notes are on the crystal's structure and ground state.", "The gap in r²SCAN+U may be too narrow, but a U on Mo or W can also open a gap in a crystal that is really a metal.", "r²SCAN+U can choose the wrong magnetic order, or give one to a crystal that really has none.", "A U can give moments to a compound with one d electron that really has none, as it does the metal SrVO₃, and VO₂, whose ions really pair.", "With a U, an order of the d orbitals can distort a crystal far more than it really does."], "caution": "Some of these results are doubtful; see the notes after them.", "structure": {"cell": {"a": 10.031, "b": 5.724, "c": 7.063, "beta": 90.77}, "sites": [["Ba", "2a", 0, 0, 0], ["Ba", "4c", 0.1664, 0.505, 0.3381], ["Zn", "2b", 0, 0.9985, 0.5], ["Mo", "4c", 0.166, 0.5052, 0.8264], ["O", "2a", 0, 0.5015, 0], ["O", "4c", 0.0867, 0.7478, 0.6749], ["O", "4c", 0.0886, 0.2651, 0.6827], ["O", "4c", 0.1722, 0.0092, 0.3275], ["O", "4c", 0.2469, 0.7272, 0.0016]], "relaxed_in": "r²SCAN+U (U = 2.7 eV on Mo)", "starting_structure": "a calculated one from the Alexandria database"}, "values": {"band_gap_eV": 1.27, "gap_type": "indirect, but nearly direct", "least_direct_gap_eV": 1.29, "sizes_of_the_largest_moments_within_atomic_spheres_μB": {"Mo": 0.46}}, "ground_state": {"method": "r²SCAN+U", "program": "dft", "energy_above_hull_meV_per_atom": 14, "band_gap_eV": 0.89, "magnetic_order": "antiferromagnetic"}, "notes_on_the_results": {"notes": ["HSE06 can hold up moments and open a false gap in a compound of a 4d or 5d metal that is really a metal, as many ruthenates and molybdates are.", "The remaining notes are on the crystal's structure and ground state.", "The crystal's relaxation began in space group P-3m1 with 15 atoms in the primitive cell, and didn't keep that symmetry."]}, "run_times": {"this_property": ["HSE06 single point with band energies, 2 runs (30 atoms, 18 k-points, bands at 7 k-points, spin-polarised): 73 to 77 s each on 16 vCPUs (AMD EPYC).", "PBEsol+U single point, 2 runs (30 atoms, 8 k-points, spin-polarised): 13 s each on 4 vCPUs (AMD EPYC).", "PBEsol+U search for the lowest filling of the orbitals (30 atoms, 8 k-points, spin-polarised, light settings): 85 s on 4 vCPUs (AMD EPYC).", "Together these used 47 vCPU-minutes."]}}